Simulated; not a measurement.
{"series": "Light impurities in Mo₃Si, between the sites", "what_changes": "the guest", "about": "These values are gathered from the members' own records, and the series may have further members that aren't given here. A pair of members is compared in the methods that have both. The methods disagree on it if two put it in opposite orders, each by more than any stated margin, and it's otherwise too close to tell if one is within that margin. Signs are counted likewise. A percentage is null where the mean size is within the margin. Agreement between methods doesn't show that they're right.", "quantities": [{"quantity": "the static solution energy from the guest's element, in eV", "methods_and_checks": ["Calculated in VASP, in an ideal crystal, at r²SCAN's structures, which began from learned potentials' searches. The other methods are single points. We found no sound measurement for this sort of guest and host, so these values are unchecked."], "members": [{"member": "H", "note": "The guest's element is taken as H₂ gas.", "r²SCAN": 1.03, "r²SCAN+rVV10": 1.01, "PBEsol": 0.86, "RPBE": 1.1}, {"member": "He", "note": "The guest's element is taken as He gas.", "r²SCAN": 5.62, "r²SCAN+rVV10": 5.62, "PBEsol": 5.38, "RPBE": 5.6}, {"member": "B", "note": "The guest's element is taken as α-rhombohedral B.", "r²SCAN": 3.44, "r²SCAN+rVV10": 3.49, "PBEsol": 3.4, "RPBE": 3.15}, {"member": "C", "note": "The guest's element is taken as diamond, which is not its standard state.", "r²SCAN": 3.6, "r²SCAN+rVV10": 3.64, "PBEsol": 3.58, "RPBE": 3.35}, {"member": "N", "note": "The guest's element is taken as N₂ gas.", "r²SCAN": 2.36, "r²SCAN+rVV10": 2.27, "PBEsol": 2.14, "RPBE": 2.6}, {"member": "O", "note": "The guest's element is taken as O₂ gas.", "r²SCAN": 0.59, "r²SCAN+rVV10": 0.51, "PBEsol": 0.54, "RPBE": 0.96}, {"member": "F", "note": "The guest's element is taken as F₂ gas.", "r²SCAN": 1.96, "r²SCAN+rVV10": 1.92, "PBEsol": 2.14, "RPBE": 2.39}, {"member": "P", "note": "The guest's element is taken as P₂ gas, which is not its standard state.", "r²SCAN": 4.46, "r²SCAN+rVV10": 4.36, "PBEsol": 4.08, "RPBE": 4.34}, {"member": "S", "note": "The guest's element is taken as S₂ gas, which is not its standard state.", "r²SCAN": 5.06, "r²SCAN+rVV10": 4.94, "PBEsol": 4.6, "RPBE": 4.94}, {"member": "Cl", "note": "The guest's element is taken as Cl₂ gas.", "r²SCAN": 7.63, "r²SCAN+rVV10": 7.51, "PBEsol": 7.16, "RPBE": 7.55}, {"member": "Ar", "note": "The guest's element is taken as Ar gas. Its own record lists a doubt.", "r²SCAN": 13.85, "r²SCAN+rVV10": 13.75, "PBEsol": 13.05, "RPBE": 13.55}, {"member": "Br", "note": "The guest's element is taken as Br₂ gas, which is not its standard state. Its own record lists a doubt.", "r²SCAN": 10.08, "r²SCAN+rVV10": 9.98, "PBEsol": 9.46, "RPBE": 9.77}, {"member": "I", "note": "The guest's element is taken as I₂ gas, which is not its standard state. In its lowest form the guest has taken a host atom's site, and pushed that atom out. In the lowest interstitial at least one of the host's atoms has left its own site, which may take a high barrier. The values assume that such an atom stays near, though it may go off altogether and leave the guest with a vacancy. Its own record lists a doubt.", "r²SCAN": 11.05, "r²SCAN+rVV10": 10.89, "PBEsol": 10.3, "RPBE": 10.61}], "agreement": {"margin": 0.03, "all methods": {"on_each_member's_sign": {"agree": 13, "disagree": 0}, "on_each_pair's_order": {"agree": 77, "disagree": 0, "too_close_to_tell": 1}}, "r²SCAN+rVV10 against r²SCAN": {"on_each_member's_sign": {"agree": 13, "disagree": 0}, "on_each_pair's_order": {"agree": 78, "disagree": 0}, "mean_difference": -0.0646, "mean_absolute_difference_as_percent_of_the_mean_size": 1.4, "mean_absolute_difference_in_changes_between_members_as_percent_of_their_mean_size": 1.6}, "PBEsol against r²SCAN": {"on_each_member's_sign": {"agree": 13, "disagree": 0}, "on_each_pair's_order": {"agree": 77, "disagree": 0, "too_close_to_tell": 1}, "mean_difference": -0.311, "mean_absolute_difference_as_percent_of_the_mean_size": 6.2, "mean_absolute_difference_in_changes_between_members_as_percent_of_their_mean_size": 7.5}, "RPBE against r²SCAN": {"on_each_member's_sign": {"agree": 13, "disagree": 0}, "on_each_pair's_order": {"agree": 78, "disagree": 0}, "mean_difference": -0.0631, "mean_absolute_difference_as_percent_of_the_mean_size": 4.3, "mean_absolute_difference_in_changes_between_members_as_percent_of_their_mean_size": 6.7}}}, {"quantity": "the static migration barrier in the easiest direction, in eV", "methods_and_checks": [{"for": ["H"], "about": "Calculated in VASP, in an ideal crystal, at r²SCAN's structures, which began from learned potentials' searches. The other methods are single points. A check against measurements of hydrogen in compounds had too few cases for a verdict."}, {"for": ["He", "F", "P", "S", "Cl", "Ar", "Br", "I"], "about": "Calculated in VASP, in an ideal crystal, at r²SCAN's structures, which began from learned potentials' searches. The other methods are single points. We found no sound measurement for this sort of guest and host, so these values are unchecked."}, {"for": ["B", "C", "N", "O"], "about": "Calculated in VASP, in an ideal crystal, at r²SCAN's structures, which began from learned potentials' searches. The other methods are single points. A check against measurements of B, C, N or O in compounds had too few cases for a verdict."}], "members": [{"member": "H", "r²SCAN": 0.36, "r²SCAN+rVV10": 0.35, "PBEsol": 0.33, "RPBE": 0.33}, {"member": "He", "note": "With vacancies in equilibrium, r²SCAN has at most about 10^-15 of the guests as interstitials at 400 °C.", "r²SCAN": 0.26, "r²SCAN+rVV10": 0.27, "PBEsol": 0.27, "RPBE": 0.25}, {"member": "B", "note": "With vacancies in equilibrium, r²SCAN has at most about 10^-11 of the guests as interstitials at 400 °C.", "r²SCAN": 0.39, "r²SCAN+rVV10": 0.38, "PBEsol": 0.34, "RPBE": 0.36}, {"member": "C", "note": "With vacancies in equilibrium, r²SCAN has at most about 10^-1 of the guests as interstitials at 400 °C.", "r²SCAN": 0.38, "r²SCAN+rVV10": 0.38, "PBEsol": 0.27, "RPBE": 0.3}, {"member": "N", "r²SCAN": 0.75, "r²SCAN+rVV10": 0.75, "PBEsol": 0.65, "RPBE": 0.65}, {"member": "O", "r²SCAN": 0.87, "r²SCAN+rVV10": 0.87, "PBEsol": 0.78, "RPBE": 0.76}, {"member": "F", "note": "With vacancies in equilibrium, r²SCAN has at most about 10^-8 of the guests as interstitials at 400 °C.", "r²SCAN": 0.38, "r²SCAN+rVV10": 0.38, "PBEsol": 0.23, "RPBE": 0.25}, {"member": "P", "note": "With vacancies in equilibrium, r²SCAN has at most about 10^-35 of the guests as interstitials at 400 °C.", "r²SCAN": 0.16, "r²SCAN+rVV10": 0.15, "PBEsol": 0.13, "RPBE": 0.13}, {"member": "S", "note": "With vacancies in equilibrium, r²SCAN has at most about 10^-27 of the guests as interstitials at 400 °C.", "r²SCAN": 0.46, "r²SCAN+rVV10": 0.44, "PBEsol": 0.3, "RPBE": 0.36}, {"member": "Cl", "note": "With vacancies in equilibrium, r²SCAN has at most about 10^-27 of the guests as interstitials at 400 °C. Its own record lists a doubt.", "r²SCAN": 0.29, "r²SCAN+rVV10": 0.29, "PBEsol": 0.19, "RPBE": 0.2}, {"member": "Ar", "note": "With vacancies in equilibrium, r²SCAN has at most about 10^-36 of the guests as interstitials at 400 °C. Its own record lists a doubt.", "r²SCAN": 0.36, "r²SCAN+rVV10": 0.36, "PBEsol": 0.42, "RPBE": 0.41}, {"member": "Br", "note": "With vacancies in equilibrium, r²SCAN has at most about 10^-38 of the guests as interstitials at 400 °C. Its own record lists a doubt.", "r²SCAN": 0.14, "r²SCAN+rVV10": 0.13, "PBEsol": 0.11, "RPBE": 0.11}, {"member": "I", "note": "In its lowest form the guest has taken a host atom's site, and pushed that atom out. In the lowest interstitial at least one of the host's atoms has left its own site, which may take a high barrier. The values assume that such an atom stays near, though it may go off altogether and leave the guest with a vacancy. With vacancies in equilibrium, r²SCAN has at most about 10^-41 of the guests as interstitials at 400 °C. Its own record lists a doubt.", "r²SCAN": 2.05, "r²SCAN+rVV10": 2.1, "PBEsol": 2.0, "RPBE": 1.87}], "agreement": {"margin": 0.03, "all methods": {"on_each_member's_sign": {"agree": 13, "disagree": 0}, "on_each_pair's_order": {"agree": 59, "disagree": 3, "too_close_to_tell": 16}}, "r²SCAN+rVV10 against r²SCAN": {"on_each_member's_sign": {"agree": 13, "disagree": 0}, "on_each_pair's_order": {"agree": 66, "disagree": 0, "too_close_to_tell": 12}, "mean_difference": 0.0, "mean_absolute_difference_as_percent_of_the_mean_size": 1.8, "mean_absolute_difference_in_changes_between_members_as_percent_of_their_mean_size": 3.5}, "PBEsol against r²SCAN": {"on_each_member's_sign": {"agree": 13, "disagree": 0}, "on_each_pair's_order": {"agree": 59, "disagree": 3, "too_close_to_tell": 16}, "mean_difference": -0.0638, "mean_absolute_difference_as_percent_of_the_mean_size": 14.2, "mean_absolute_difference_in_changes_between_members_as_percent_of_their_mean_size": 16.1}, "RPBE against r²SCAN": {"on_each_member's_sign": {"agree": 13, "disagree": 0}, "on_each_pair's_order": {"agree": 62, "disagree": 1, "too_close_to_tell": 15}, "mean_difference": -0.0669, "mean_absolute_difference_as_percent_of_the_mean_size": 14.2, "mean_absolute_difference_in_changes_between_members_as_percent_of_their_mean_size": 15.4}}}, {"quantity": "log₁₀ of a lone interstitial's diffusivity in m²/s, in the fastest direction at 400 °C, by transition-state theory with the guest's own vibrations", "methods_and_checks": [{"for": ["H"], "about": "Calculated in VASP, in an ideal crystal, at r²SCAN's structures, which began from learned potentials' searches. The other methods are single points. A check against measurements of hydrogen in compounds had too few cases for a verdict."}, {"for": ["He", "F", "P", "S", "Cl", "Ar", "Br", "I"], "about": "Calculated in VASP, in an ideal crystal, at r²SCAN's structures, which began from learned potentials' searches. The other methods are single points. We found no sound measurement for this sort of guest and host, so these values are unchecked."}, {"for": ["B", "C", "N", "O"], "about": "Calculated in VASP, in an ideal crystal, at r²SCAN's structures, which began from learned potentials' searches. The other methods are single points. A check against measurements of B, C, N or O in compounds had too few cases for a verdict."}], "members": [{"member": "H", "r²SCAN": -8.6, "r²SCAN+rVV10": -8.6, "PBEsol": -8.5, "RPBE": -8.4}, {"member": "He", "note": "With vacancies in equilibrium, r²SCAN has at most about 10^-15 of the guests as interstitials at 400 °C.", "r²SCAN": -8.5, "r²SCAN+rVV10": -8.6, "PBEsol": -8.5, "RPBE": -8.4}, {"member": "B", "note": "With vacancies in equilibrium, r²SCAN has at most about 10^-11 of the guests as interstitials at 400 °C.", "r²SCAN": -9.4, "r²SCAN+rVV10": -9.4, "PBEsol": -9.3, "RPBE": -9.2}, {"member": "C", "note": "With vacancies in equilibrium, r²SCAN has at most about 10^-1 of the guests as interstitials at 400 °C.", "r²SCAN": -9.4, "r²SCAN+rVV10": -9.5, "PBEsol": -8.7, "RPBE": -8.8}, {"member": "N", "r²SCAN": -12.3, "r²SCAN+rVV10": -12.4, "PBEsol": -11.6, "RPBE": -11.6}, {"member": "O", "r²SCAN": -13.0, "r²SCAN+rVV10": -13.0, "PBEsol": -12.3, "RPBE": -12.2}, {"member": "F", "note": "With vacancies in equilibrium, r²SCAN has at most about 10^-8 of the guests as interstitials at 400 °C.", "r²SCAN": -9.7, "r²SCAN+rVV10": -9.7, "PBEsol": -8.8, "RPBE": -8.9}, {"member": "P", "note": "With vacancies in equilibrium, r²SCAN has at most about 10^-35 of the guests as interstitials at 400 °C.", "r²SCAN": -8.3, "r²SCAN+rVV10": -8.3, "PBEsol": -8.4, "RPBE": -8.3}, {"member": "S", "note": "With vacancies in equilibrium, r²SCAN has at most about 10^-27 of the guests as interstitials at 400 °C.", "r²SCAN": -10.0, "r²SCAN+rVV10": -9.9, "PBEsol": -8.8, "RPBE": -9.3}, {"member": "Cl", "note": "With vacancies in equilibrium, r²SCAN has at most about 10^-27 of the guests as interstitials at 400 °C. Its own record lists a doubt.", "r²SCAN": -9.0, "r²SCAN+rVV10": -9.0, "PBEsol": -8.4, "RPBE": -8.4}, {"member": "Ar", "note": "With vacancies in equilibrium, r²SCAN has at most about 10^-36 of the guests as interstitials at 400 °C. Its own record lists a doubt.", "r²SCAN": -9.3, "r²SCAN+rVV10": -9.3, "PBEsol": -9.8, "RPBE": -9.7}, {"member": "Br", "note": "With vacancies in equilibrium, r²SCAN has at most about 10^-38 of the guests as interstitials at 400 °C. Its own record lists a doubt.", "r²SCAN": -7.9, "r²SCAN+rVV10": -7.9, "PBEsol": -7.7, "RPBE": -7.7}, {"member": "I", "note": "In its lowest form the guest has taken a host atom's site, and pushed that atom out. In the lowest interstitial at least one of the host's atoms has left its own site, which may take a high barrier. The values assume that such an atom stays near, though it may go off altogether and leave the guest with a vacancy. With vacancies in equilibrium, r²SCAN has at most about 10^-41 of the guests as interstitials at 400 °C. Its own record lists a doubt.", "r²SCAN": -23.1, "r²SCAN+rVV10": -23.5, "PBEsol": -22.9, "RPBE": -21.9}], "agreement": {"margin": 0.3, "all methods": {"on_each_member's_sign": {"agree": 13, "disagree": 0}, "on_each_pair's_order": {"agree": 53, "disagree": 3, "too_close_to_tell": 22}}, "r²SCAN+rVV10 against r²SCAN": {"on_each_member's_sign": {"agree": 13, "disagree": 0}, "on_each_pair's_order": {"agree": 68, "disagree": 0, "too_close_to_tell": 10}, "mean_difference": -0.0462, "mean_absolute_difference_as_percent_of_the_mean_size": 0.6, "mean_absolute_difference_in_changes_between_members_as_percent_of_their_mean_size": 3.1}, "PBEsol against r²SCAN": {"on_each_member's_sign": {"agree": 13, "disagree": 0}, "on_each_pair's_order": {"agree": 53, "disagree": 3, "too_close_to_tell": 22}, "mean_difference": 0.369, "mean_absolute_difference_as_percent_of_the_mean_size": 4.3, "mean_absolute_difference_in_changes_between_members_as_percent_of_their_mean_size": 15.8}, "RPBE against r²SCAN": {"on_each_member's_sign": {"agree": 13, "disagree": 0}, "on_each_pair's_order": {"agree": 62, "disagree": 2, "too_close_to_tell": 14}, "mean_difference": 0.438, "mean_absolute_difference_as_percent_of_the_mean_size": 4.7, "mean_absolute_difference_in_changes_between_members_as_percent_of_their_mean_size": 14.2}}}]}